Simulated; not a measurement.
{"formula": "BaTi5O11", "space_group": "P2_1/c", "property": "relaxed structure and ground state", "method": {"name": "LDA", "program": "dft", "in_general": "The crystal is relaxed with density functional theory in a plane-wave PAW code, using LDA, the local density approximation, with spin. DFT starts from a learned potential's guess (PET-MAD or PET-OMat) where that lies near the starting structure, and from the starting structure too where the guess goes far. A few collinear magnetic orders are tried wherever a moment survives, and the relaxation keeps the starting symmetry unless such an order lowers it. All this is at 0 K, for perfectly ordered crystals, without zero-point energy, spin–orbit coupling, a Hubbard U or long-range dispersion forces.", "caveats": ["Its PAW files were made for PBE, and in tests two programs' LDA formation energies typically differed by 0.01 eV per atom, and by 0.02 in oxides."]}, "values": {"volume_Å3_per_atom": 11.34, "density_g_per_cm3": 4.76, "formation_energy_eV_per_atom": -3.439, "band_gap_eV": 2.69, "least_direct_gap_eV": 2.69, "magnetic_order": "none"}, "structure": {"cell": {"a": 7.438, "b": 13.88, "c": 9.786, "beta": 130.24}, "sites": [["Ba", "4e", 0.0333, 0.0828, 0.2326], ["Ti", "4e", 0.0221, 0.6615, 0.6551], ["Ti", "4e", 0.2404, 0.1742, 0.6899], ["Ti", "4e", 0.2918, 0.6611, 0.0501], ["Ti", "4e", 0.4751, 0.5084, 0.7313], ["Ti", "4e", 0.4921, 0.175, 0.0712], ["O", "4e", 0.0163, 0.602, 0.838], ["O", "4e", 0.0132, 0.7478, 0.0051], ["O", "4e", 0.2083, 0.5706, 0.6695], ["O", "4e", 0.2348, 0.2404, 0.8715], ["O", "4e", 0.2502, 0.0866, 0.0276], ["O", "4e", 0.2615, 0.742, 0.8725], ["O", "4e", 0.2797, 0.0827, 0.5802], ["O", "4e", 0.2948, 0.5907, 0.2258], ["O", "4e", 0.4822, 0.2417, 0.2437], ["O", "4e", 0.4994, 0.0975, 0.9118], ["O", "4e", 0.5083, 0.5755, 0.106]], "relaxed_in": "LDA", "starting_structure": "a measured one from the Crystallography Open Database", "before_relaxation": {"space_group": "P2_1/c", "cell": {"a": 7.52, "b": 14.02, "c": 9.933, "beta": 130.18}, "sites": [["Ba", "4e", 0.0321, 0.0826, 0.2329], ["Ti", "4e", 0.0246, 0.6621, 0.6569], ["Ti", "4e", 0.238, 0.1732, 0.6899], ["Ti", "4e", 0.2952, 0.6615, 0.0509], ["Ti", "4e", 0.4775, 0.5087, 0.7308], ["Ti", "4e", 0.4879, 0.1755, 0.0722], ["O", "4e", 0.008, 0.6048, 0.8369], ["O", "4e", 0.0165, 0.7495, 0.0032], ["O", "4e", 0.2071, 0.5734, 0.6672], ["O", "4e", 0.2311, 0.2406, 0.872], ["O", "4e", 0.2501, 0.0863, 0.0269], ["O", "4e", 0.2636, 0.7419, 0.8723], ["O", "4e", 0.2767, 0.0854, 0.5824], ["O", "4e", 0.2968, 0.5913, 0.2313], ["O", "4e", 0.4791, 0.2406, 0.2462], ["O", "4e", 0.4925, 0.0975, 0.9101], ["O", "4e", 0.4975, 0.5753, 0.1025]]}}, "measured": ["Measured at an unlisted temperature: a = 7.520 Å, b = 14.020 Å, c = 9.933 Å and β = 130.18° (Tillmanns, Acta Crystallographica B 25, 1444, 1969; COD 2107200). The relaxed volume is 3.6% smaller. In the measured cell, the relaxed fractional coordinates put every atom within 0.07 Å of its measured place."], "notes_on_the_results": {"notes": ["Relaxed BaTi₅O₁₁: space group P2_1/c, 68 atoms in the primitive cell, 11.34 Å³ per atom, 4.76 g/cm³", "Neighbours: Ba has 11 O at 2.62 to 3.17 Å [1 more O at 3.29 Å]. Ti1, Ti2, Ti3, Ti4 and Ti5 have 6 O at 1.78 to 2.18 Å [TiO₆ octahedron, uneven bonds, angles 77 to 103°]. O1, O4, O6 and O8 have 3 Ti at 1.86 to 2.07 Å and 1 Ba at 2.72 to 2.98 Å. O2 has 3 Ti (2 at 1.90 and 1 at 2.18 Å, the nearest two 131° apart) and 1 Ba at 3.17 Å. O3 has 2 Ti at 1.81 and 1.87 Å (161° apart) and 2 Ba at 2.77 and 3.10 Å. O5 and O10 have 3 Ti at 1.92 to 2.05 Å and 1 Ba at 3.09 Å. O7 and O11 have 2 Ti at 1.78 to 1.91 Å (103° apart) and 1 Ba at 2.62 to 2.68 Å. O9 has 3 Ti (1 at 1.91, 1 at 1.94 and 1 at 1.97 Å). The shortest Ti–Ti distance is 2.87 Å and Ba–Ti 3.46 Å.", "Formation energy: −3.439 eV per atom, from bcc Ba (space group Im-3m), ω-Ti (space group P6/mmm; LDA puts this form 24 meV per atom lower than hcp Ti) and O₂ molecules.", "Magnetism: no moments survive from a start with parallel spins.", "Band gap (LDA): 2.69 eV, direct, at the zone-boundary point k = (0.5, 0, 0). Here k is in the reciprocal axes of the conventional cell."]}, "run_times": {"this_calculation": ["The learned potential PET-MAD, first guess at the structure, which DFT may not use (68 atoms): 26 s on 4 vCPUs (AMD EPYC).", "LDA single point, 2 runs (68 atoms): 18 s (12 k-points, spin-polarised) and 23 s (60 k-points) on 16 vCPUs (AMD EPYC).", "LDA relaxation (68 atoms, 12 k-points, 7 steps): 19 s on 16 vCPUs (AMD EPYC).", "LDA single point with band energies, 2 runs (68 atoms, 12 k-points): 13 s (bands at 5 k-points) and 53 s (bands at 47 k-points) on 16 vCPUs (AMD EPYC).", "Together these used 35 vCPU-minutes."]}}